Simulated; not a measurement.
{"formula": "Sr3Te2S", "space_group": "P-3m1", "property": "electronic permittivity and Born charges", "method": {"name": "HSE06 perturbation theory, with the ions held, on the structure from r²SCAN+rVV10", "program": "dft", "known_error": "In our tests of HSE06 on 19 crystals without moments, the electronic permittivity was typically 2% from the measured one, and at worst 35% too low."}, "notes": ["The indices and the reflectance, at normal incidence, hold well below the gap and above the vibrations, and the polarisability is by Clausius and Mossotti's relation. A single permittivity is a mean over directions, and the single index and the reflectance follow from the mean electronic permittivity. The principal indices are listed lowest first, and the birefringence is their spread.", "Tensors have x along a and y in the plane of a and b, and a Born tensor is that of the atom at its site's listed position, with a row for each direction of the field. An element's sites are numbered in the structure's order.", "The structure's stability wasn't tested in HSE06.", "The values leave out spin–orbit coupling.", "The remaining notes are on the crystal's structure and ground state.", "The gap in r²SCAN+rVV10 is typically 20 to 30% too narrow, by our tests.", "With spin–orbit coupling a gap in r²SCAN+rVV10 is usually too narrow, so it needn't be nearer the real one than the gap without."], "caution": "Some of these results are doubtful; see the notes after them.", "values": {"electronic_permittivity": 5.03, "refractive_index": 2.24, "principal_refractive_indices": [2.233, 2.247, 2.247], "birefringence": 0.014, "reflectance_below_the_gap": 0.147, "electronic_polarisability_Å3_per_formula_unit": 27.5, "electronic_permittivity_tensor": [[5.05, 0, 0], [0, 5.05, 0], [0, 0, 4.99]], "born_charges_e": [{"site": "Sr1", "mean": 2.28, "tensor": [[2.29, 0, 0], [0, 2.29, 0], [0, 0, 2.25]]}, {"site": "Sr2", "mean": 2.42, "tensor": [[2.39, 0, 0], [0, 2.39, 0], [0, 0, 2.48]]}, {"site": "Te", "mean": -2.26, "tensor": [[-2.25, 0, 0], [0, -2.25, 0], [0, 0, -2.27]]}, {"site": "S", "mean": -2.59, "tensor": [[-2.56, 0, 0], [0, -2.56, 0], [0, 0, -2.67]]}]}, "structure": {"cell": {"a": 4.55, "c": 11.216}, "sites": [["Sr", "1a", 0, 0, 0], ["Sr", "2d", "1/3", "2/3", 0.3537], ["Te", "2d", "1/3", "2/3", 0.8233], ["S", "1b", 0, 0, 0.5]], "relaxed_in": "r²SCAN+rVV10", "starting_structure": "a calculated one from the Open Quantum Materials Database"}, "ground_state": {"method": "r²SCAN+rVV10", "program": "dft", "energy_above_hull_meV_per_atom": 37, "magnetic_order": "none"}, "notes_on_the_results": {"notes": ["Those differ slightly, which adds to the error of any difference between the runs, and can by itself fail a check.", "The field's k-mesh was a little too coarse. So HSE06's response is corrected by two thirds of the change that r²SCAN shows from that mesh to a converged one, since HSE06's electronic permittivity changed by about that share in our tests. Uncorrected, the mean electronic permittivity is 4.97."]}, "run_times": {"this_property": ["HSE06 single point (6 atoms, 36 k-points): 10 s on 16 vCPUs (Intel Xeon).", "HSE06 DFPT permittivity and Born charges with their ground state (6 atoms, 36 k-points): 3.6 min on 16 vCPUs (AMD EPYC).", "r²SCAN DFPT permittivity and Born charges with their ground state (6 atoms, 36 k-points): 68 s on 4 vCPUs (Intel Xeon).", "r²SCAN DFPT permittivity and Born charges with their ground state (6 atoms, 72 k-points, further k-points of its own for the field's response): 54 s on 4 vCPUs (AMD EPYC).", "Together these used 68 vCPU-minutes."]}}